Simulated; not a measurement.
{"material": "amorphous Mo₆₀Si₄₀", "nominal_atomic_percent": {"Mo": 60.0, "Si": 40.0}, "how_its_cells_were_made": "The learned potential PET-MAD-S 1.6 cooled 6 melts of about 100 atoms (starting temperature 2300 to 2400 K) at 25 to 27 K/ps, with its pressure corrected to DFT's, to 45% of their starting temperature, and then to 300 K in a few ps. VASP, in r²SCAN at one k-point, without spin, then relaxed each glass's atoms and volume at 0 K. So fast a quench leaves more disorder than a real glass has, and the composition may really crystallise or unmix.", "cell": "Number 4 of 6. One cell's values scatter about the glass's.", "atoms_in_the_cell": {"Mo": 60, "Si": 40}, "structure": {"method": "A learned potential's quench, relaxed in r²SCAN by VASP.", "cubic_cell_side_angstrom": 11.375, "positions_angstrom": {"Mo": [[6.98, 1.16, 2.21], [8.67, 10.41, 6.99], [3.14, 5.81, 11.13], [5.17, 9.83, 10.35], [9.15, 5.7, 7.83], [6.28, 0.88, 6.57], [6.16, 4.34, 3.68], [11.09, 0.2, 8.17], [10.94, 9.46, 6.01], [4.96, 8.17, 1.85], [0.47, 0.04, 2.74], [10.84, 0.09, 11.3], [7.42, 9.51, 2.44], [4.16, 2.07, 8.33], [0.39, 3.86, 3.44], [1.87, 5.98, 4.1], [0.37, 5.14, 7.34], [5.45, 5.24, 0.91], [4.47, 1.19, 11.35], [8.79, 1.97, 0.47], [7.9, 6.01, 5.21], [8.45, 1.51, 8.91], [0.46, 8.49, 3.88], [6.41, 6.17, 7.76], [10.82, 8.34, 8.38], [4.72, 5.87, 5.55], [6.25, 8.5, 6.17], [4.04, 10.23, 7.08], [2.67, 3.51, 1.26], [7.65, 3.62, 6.28], [7.45, 11.08, 11.11], [0.81, 4.47, 10.32], [2.41, 10.4, 0.37], [7.66, 6.0, 10.57], [11.25, 2.99, 1.03], [1.91, 7.42, 6.5], [9.38, 1.56, 6.29], [9.49, 8.57, 11.37], [9.36, 4.08, 10.3], [8.78, 3.86, 3.32], [3.61, 0.81, 2.7], [4.97, 10.48, 4.1], [7.73, 8.33, 9.1], [8.75, 8.4, 4.52], [2.25, 7.57, 2.14], [3.45, 3.51, 4.11], [3.7, 8.19, 4.58], [2.14, 10.56, 5.18], [3.42, 5.32, 8.4], [1.75, 1.62, 10.12], [10.04, 5.62, 1.01], [9.41, 10.97, 4.07], [0.85, 7.49, 11.21], [3.62, 1.36, 5.75], [6.45, 2.83, 10.86], [7.74, 6.6, 2.12], [5.2, 7.25, 9.96], [2.7, 8.5, 9.14], [0.6, 2.7, 6.23], [10.36, 6.08, 3.57]], "Si": [[8.6, 7.87, 6.9], [4.15, 5.93, 3.0], [9.92, 1.72, 2.85], [6.96, 8.26, 0.22], [9.3, 10.34, 9.48], [3.33, 11.16, 9.41], [7.41, 3.91, 8.7], [6.17, 7.42, 3.9], [2.55, 4.65, 6.16], [7.81, 1.75, 4.45], [5.04, 2.91, 1.88], [1.48, 9.91, 7.54], [1.31, 6.54, 9.04], [3.49, 3.42, 10.33], [6.36, 10.13, 8.09], [1.08, 5.45, 1.49], [5.33, 10.66, 1.42], [2.64, 9.86, 2.88], [9.21, 10.97, 1.62], [1.99, 0.99, 7.57], [1.71, 1.27, 1.11], [0.65, 9.87, 9.95], [10.73, 6.94, 5.87], [9.8, 8.14, 2.33], [10.04, 4.36, 5.51], [10.73, 2.12, 9.96], [5.09, 3.46, 6.38], [10.22, 6.49, 9.99], [7.23, 10.51, 4.91], [11.32, 0.45, 5.3], [6.05, 0.84, 9.26], [9.95, 3.34, 7.85], [3.4, 8.23, 0.02], [1.9, 3.33, 8.29], [4.3, 7.65, 7.43], [1.67, 1.74, 4.1], [5.46, 1.87, 4.21], [5.43, 4.8, 9.74], [7.73, 4.24, 1.16], [0.23, 9.36, 1.36]]}}, "density": {"method": "The volume that VASP's r²SCAN gave after the learned potential's quench.", "known_error": "Against 31 measured amorphous metals it was 3% high on average, and its root-mean-square error in a change was 9%.", "g_per_cm3": 7.76}, "resistivity": {"method": "Calculated by the Kubo–Greenwood formula, in r²SCAN without spin, by our plane-wave PAW DFT code, at 500 eV on a shifted 3×3×3 mesh. The formula's delta function is broadened to a half-width of 0.1 eV at 1/e of its height. The conductivity is averaged over the axes. The structure is VASP's relaxed one, with no thermal motion, so the temperature enters only by the Fermi function. Spin–orbit coupling, localisation beyond the cell, and a real sample's impurities, voids and surfaces are left out.", "known_error": "It narrowly missed our bar on 93 measured amorphous metals with under 40% of Mn, Fe and Co. It was about 10% low on average, and the root-mean-square error of the logarithm was 26% (32% among films), against 53% for one constant. By a split made afterwards, the 71 that are based on transition metals give 21% against 28%, with 83% of clearly different pairs in the right order, where our bar is 85%. All ten that measure over 300 µΩ cm came out at 0.4 to 0.7 of that. Only one of the 93 held nitrogen, and none was a boride or phosphide of an early transition metal.", "cautions": ["Some of these results are doubtful; see the notes after them."], "at_300_k_microohm_cm": 178.0, "at_other_broadenings_microohm_cm": {"0.05 eV": 184.0, "0.2 eV": 172.0, "0.4 eV": 163.0}, "notes_on_the_results": {"cautions": ["In this cell, the program found no broadening at which the conductivity is level at 300 K.", "Among the checked alloys that were calculated at 100 to 200 µΩ cm, one constant did as well as this method (22%), so a small difference from another such alloy may not be real."]}}, "density_of_states": {"method": "Our sums over the same levels, in r²SCAN without spin, by our plane-wave PAW DFT code, each broadened by exp(−x²/s²) with s = 0.15 eV, and counting both spins.", "known_error": "It wasn't checked against measurements. A measured Sommerfeld coefficient is larger than the bare one, by the electrons' coupling to vibrations and spins.", "at_the_fermi_level_per_ev_and_atom": 0.58}, "run_times": ["r²SCAN ground state and Kubo–Greenwood sums in our DFT code (100 atoms): 167 s on 16 vCPUs (AMD EPYC)."]}